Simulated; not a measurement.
{"formula": "Bi6TeO12", "space_group": "R-3", "property": "Seebeck coefficient against doping and temperature", "of": {"carriers": "electrons"}, "method": {"name": "Boltzmann equation at a constant relaxation time, on r²SCAN's bands with spin–orbit coupling", "program": "The DFT code and BoltzTraP2 26.3.1"}, "notes": ["BoltzTraP2 interpolated the bands from 215 k-points that symmetry leaves distinct, and misses further points near the edges by about 1 meV.", "Each mass is that of one parabolic band with as many electrons and the same conductivity or Seebeck coefficient.", "The values without an axis are for grains of all orientations side by side.", "While one sign of carrier conducts, the coefficient depends on how the relaxation time changes with energy, and not on its length. The second set of values has scattering in proportion to the density of states, which in doped crystals missed measurements by more, nearly always falling short, and sometimes had the wrong sign.", "The highest power factor is sought among the dopings of 10¹⁷ to 10²¹ per cm³ that give the coefficient the carriers' own sign, and leave the Fermi level within 0.5 eV of the gap.", "Doping only moves the Fermi level in the static crystal's bands, which is crude at 10²¹ per cm³. Phonon drag and polarons are left out, and whether the crystal can be so doped or so heated isn't calculated.", "The remaining notes are on the crystal's structure and ground state.", "With spin–orbit coupling a gap in r²SCAN is usually too narrow, so it needn't be nearer the real one than the gap without."], "caution": "Some of these results are doubtful; see the notes after them.", "values": {"net_doping_per_cm3": [1e+18, 1e+19, 1e+20, 1e+21], "seebeck_coefficient_microvolt_per_K": {"300 K": [-631, -432, -234, -56], "600 K": [-688, -489, -291, -96], "900 K": [-718, -519, -321, -122]}, "seebeck_coefficient_with_scattering_by_density_of_states_microvolt_per_K": {"300 K": [-618, -420, -223, -43], "600 K": [-671, -472, -274, -72], "900 K": [-697, -499, -300, -97]}, "seebeck_coefficient_by_axis_microvolt_per_K": {"a": {"300 K": [-634, -435, -238, -68], "600 K": [-699, -501, -303, -113], "900 K": [-733, -535, -336, -140]}, "c": {"300 K": [-629, -430, -232, -47], "600 K": [-679, -481, -282, -82], "900 K": [-706, -507, -308, -106]}}, "conductivity_over_relaxation_time_1e18_per_ohm_m_s": {"300 K": [0.026, 0.26, 2.6, 22], "600 K": [0.023, 0.23, 2.2, 19], "900 K": [0.019, 0.19, 1.9, 16]}, "conductivity_over_relaxation_time_by_axis_1e18_per_ohm_m_s": {"a": {"300 K": [0.015, 0.15, 1.5, 14], "600 K": [0.014, 0.14, 1.4, 13], "900 K": [0.012, 0.12, 1.2, 11]}, "c": {"300 K": [0.048, 0.48, 4.7, 38], "600 K": [0.04, 0.4, 3.9, 31], "900 K": [0.032, 0.32, 3.1, 25]}}, "fermi_level_above_the_conduction_band_bottom_eV": {"300 K": [-0.14, -0.08, -0.01, 0.11], "600 K": [-0.31, -0.2, -0.07, 0.1], "900 K": [-0.51, -0.33, -0.15, 0.07]}, "conductivity_mass_in_electron_masses": {"300 K": [1.1, 1.1, 1.1, 1.3], "600 K": [1.2, 1.2, 1.3, 1.5], "900 K": [1.5, 1.5, 1.5, 1.8]}, "seebeck_mass_in_electron_masses": {"300 K": [2.9, 2.9, 2.8, 1.9], "600 K": [2.2, 2.2, 2.2, 1.7], "900 K": [1.9, 1.9, 1.9, 1.5]}, "highest_power_factor_over_relaxation_time_1e10_W_per_m_K2_s": {"300 K": 16, "600 K": 25, "900 K": 29}, "doping_at_that_power_factor_per_cm3": {"300 K": 2e+20, "600 K": 4e+20, "900 K": 5e+20}, "seebeck_coefficient_at_that_power_factor_microvolt_per_K": {"300 K": -173, "600 K": -182, "900 K": -188}, "gap_of_these_bands_eV": 2.69}, "structure": {"cell": {"a": 10.501, "c": 9.341}, "sites": [["Bi", "18f", 0.046, 0.236, 0.6573], ["Te", "3a", 0, 0, 0], ["O", "18f", 0.0413, 0.1704, 0.8846], ["O", "18f", 0.0386, 0.1999, 0.3895]], "relaxed_in": "r²SCAN", "starting_structure": "a calculated one from the Open Quantum Materials Database"}, "ground_state": {"method": "r²SCAN", "program": "dft", "energy_above_hull_meV_per_atom": 12, "magnetic_order": "none"}, "notes_on_the_results": {"notes": ["The bands have a gap of 2.69 eV, against a gap of 2.91 eV without spin–orbit coupling.", "Within 0.3 eV of their bottom, the conduction bands have minima at a point near k = (0.7, −0.55, 0.45) (one valley). Here k is in the reciprocal axes of the conventional cell. Valleys with a barrier of under 15 meV between them count as one.", "The remaining notes are on the crystal's structure and ground state.", "Without spin–orbit coupling, a wide gap in r²SCAN of an oxide of Bi is typically within about 10% of the measured edge of absorption."], "on_the_method": {"known_error": "In our only tests with gaps over 1 eV in r²SCAN, on three oxides and TiCoSb, whose gaps reach 2.2 eV, it fell short of all 14 measured coefficients, typically by a third."}}, "run_times": {"this_property": ["r²SCAN+SOC single point with band energies, 3 runs (19 atoms, 54 k-points): from 20 s (bands at 30 k-points) to 82 s (bands at 177 k-points) on 16 vCPUs (AMD EPYC), summing to 2.2 min.", "BoltzTraP2, band interpolation and Boltzmann transport (19 atoms, 14 bands, 215 irreducible k-points): 5 s on 4 vCPUs (AMD EPYC).", "BoltzTraP2, band interpolation and search for valleys (19 atoms, 14 bands, 215 irreducible k-points): 3 s on 4 vCPUs (AMD EPYC).", "Together these used 37 vCPU-minutes."]}}